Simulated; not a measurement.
{"formula": "Ag2HgSiTeSe3", "space_group": "Cm", "property": "spin–orbit splittings at the band edges", "method": {"name": "r²SCAN with spin–orbit coupling", "program": "dft", "known_error": "In our tests on 11 semiconductors with no atom heavier than tellurium, r²SCAN's split-off energies were typically 5% under the measured ones (in Carrier and Wei, arXiv:cond-mat/0403409), while its gaps are usually too narrow, and its spin splittings have had only one test against measurement (Sakano et al., arXiv:1205.3005)."}, "notes": ["The bands, and so the gap, were made self-consistent with spin–orbit coupling, with no atom moved.", "Coordinates of k are in the reciprocal axes of the conventional cell.", "The remaining notes are on the crystal's structure and ground state.", "The ground state's two gaps alone don't show whether spin–orbit coupling has inverted the bands.", "r²SCAN+rVV10 puts Cu's and Ag's filled d levels too high, so such a compound's gap is typically 0.6 to 1.1 eV too narrow, and can close."], "caution": "Some of these results are doubtful; see the notes after them.", "values": {"r²SCAN_gap_without_the_coupling_eV": 0.32, "r²SCAN_gap_with_the_coupling_eV": 0.31, "valence_top_at": "near k = (0.84, 0, −0.26)", "conduction_bottom_at": "near k = (0, 0.01, 0)", "valence_spin_splitting_meV": 38, "conduction_spin_splitting_meV": 10, "conduction_spin_splitting_coefficient_α_eV_Å": 0.74}, "structure": {"cell": {"a": 8.509, "b": 8.257, "c": 7.28, "beta": 124.3}, "sites": [["Ag", "4b", 0, 0.2204, 0], ["Hg", "2a", 0.4356, 0, 0.49], ["Si", "2a", 0.9456, 0, 0.4788], ["Te", "2a", 0.3037, 0, 0.7593], ["Se", "2a", 0.8285, 0, 0.6919], ["Se", "4b", 0.3621, 0.2785, 0.2512]], "relaxed_in": "r²SCAN+rVV10", "starting_structure": "a calculated one from the Open Quantum Materials Database"}, "ground_state": {"method": "r²SCAN+rVV10", "program": "dft", "energy_above_hull_meV_per_atom": 51, "magnetic_order": "none"}, "notes_on_the_results": {"notes": ["r²SCAN's gap with the coupling, 0.31 eV, is well under HSE06's with spin–orbit coupling, 0.79, which can make the spin splittings many times too large.", "Without the coupling, neither edge is a threefold level that lies clear of the other bands, so no split-off energy is given.", "Spins at the valence edge: the band's two branches lie 38 meV apart, with their spins along [0 1 0]. The edge is a valley away from the k-points at which time reversal makes them meet, so it has no linear coefficient. Of such points the band comes nearest to the edge at Γ, 35 meV lower, near which its branches part by 2αk, with α of 0.54 eV Å along [0 1 0], 0.30 roughly along [1 0 0], and next to nothing at right angles to both.", "Spins at the conduction edge: the band's two branches lie 10 meV apart. The edge lies 0.007 Å⁻¹ from Γ, where time reversal makes them meet, and 2.7 meV lower than the band there. Near Γ they part by 2αk, with a linear coefficient α of 0.74 eV Å along [0 1 0], 0.47 along [3 0 −2], and next to nothing at right angles to both. The spins circle round the point at right angles to k, in Rashba's pattern. Their component along any one axis makes up at most 72% of their squared length, with each direction of k weighted by its splitting squared. By the same measure, Rashba's pattern makes up 94%.", "The remaining notes are on the crystal's structure and ground state.", "The crystal's relaxation moved far from the starting structure."]}, "run_times": {"this_property": ["r²SCAN single point, 2 runs (8 atoms): 7 s (45 k-points) and 25 s (180 k-points) on 4 vCPUs (AMD EPYC).", "r²SCAN single point with band energies (8 atoms, 120 k-points, bands at 195 k-points): 15 s on 16 vCPUs (AMD EPYC).", "r²SCAN single point with band energies (8 atoms, 120 k-points, bands at 15 k-points): 24 s on 4 vCPUs (AMD EPYC).", "r²SCAN+SOC single point with band energies (8 atoms, 75 k-points, with a search for the band edges over many further k-points): 2.7 min on 16 vCPUs (AMD EPYC).", "Together these used 50 vCPU-minutes."]}}